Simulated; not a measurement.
{"formula": "Ca7CrN6", "space_group": "Pbcn", "property": "effective masses", "method": {"name": "r²SCAN without spin–orbit coupling or phonons, as the bare bands' conductivity masses, averaged over each edge's carriers at 300 K", "program": "The DFT code and BoltzTraP2 26.3.1"}, "notes": ["A carrier's mass is the harmonic mean over directions.", "The distance to the next band is the least at one k-point, among the states within 0.1 eV of the edge.", "The moments are held in their order, which a real crystal may have lost at 300 K. Another order, even of nearly the same energy, can halve or double a heavy mass.", "Values are capped at 50 mₑ. A heavier mass is only rough, and the interpolation's noise can make it far too light.", "The remaining notes are on the crystal's structure and ground state.", "r²SCAN can choose the wrong magnetic order, or give one to a crystal that really has none."], "caution": "Some of these results are doubtful; see the notes after them.", "structure": {"cell": {"a": 10.84, "b": 6.178, "c": 13.008}, "sites": [["Ca", "4c", 0, 0.0581, 0.25], ["Ca", "8d", 0.0377, 0.2316, 0.523], ["Ca", "8d", 0.2051, 0.3917, 0.1179], ["Ca", "8d", 0.2303, 0.3524, 0.8734], ["Cr", "4c", 0, 0.5661, 0.25], ["N", "8d", 0.0488, 0.3933, 0.3574], ["N", "8d", 0.1296, 0.2571, 0.7075], ["N", "8d", 0.1661, 0.0919, 0.9952]], "relaxed_in": "r²SCAN", "starting_structure": "a calculated one from the Materials Project"}, "values": {"electron_mass_mₑ": 3.2, "electron_masses_by_direction_mₑ": {"along c": 2.3, "along a": 3.1, "along b": 5.2}, "electron_density_of_states_mass_mₑ": 4.5, "effective_density_of_conduction_states_at_300_K_per_cm3": 2.4e+20, "distance_to_the_next_conduction_band_of_its_spin_eV": 0.0, "hole_mass_mₑ": 2.6, "hole_masses_by_direction_mₑ": {"along a": 1.5, "along c": 2.2, "along b": "over 50"}, "hole_density_of_states_mass_mₑ": 2.7, "effective_density_of_valence_states_at_300_K_per_cm3": 1.1e+20, "distance_to_the_next_valence_band_of_its_spin_eV": 0.03}, "ground_state": {"method": "r²SCAN", "program": "dft", "energy_above_hull_meV_per_atom": 36, "magnetic_order": "antiferromagnetic"}, "notes_on_the_results": {"notes": ["Two bands of one spin meet at the conduction bottom, to within 5 meV.", "Holes: 1.48 mₑ along a, 2.16 along c and 100 along b, with a harmonic mean of 2.62. Their density-of-states mass, with all bands and valleys, is 2.70 mₑ. At the edge's own wavevector, the next band of its spin lies 0.20 eV lower. Among the states within 0.1 eV of the edge, that vertical distance falls to about 0.03 eV.", "HSE06 puts a band edge in another valley, so the masses may differ from these.", "The gap of these bands, 0.67 eV, is well under HSE06's, 1.77, but HSE06 can overstate the gaps of such compounds, so either may be the nearer.", "The magnetic cell is twice as large as the crystal's primitive cell. That folds the bands, so the next band can be the same one, brought from another wavevector.", "The remaining notes are on the crystal's structure and ground state.", "Without a U, the gap in r²SCAN of a compound with moments on an open d shell can be several times too narrow."], "on_the_method": {"known_error": "We have no test on magnets or on bands as narrow as its electrons', whose masses depend strongly on the functional, and whose real carriers often hop as small polarons."}}, "run_times": {"this_property": ["r²SCAN single point with band energies, 10 runs (112 atoms, 36 k-points, spin-polarised): from 5.1 min (bands at 12 k-points) to 33 min (bands at 108 k-points) on 16 vCPUs, summing to 3.4 h.", "BoltzTraP2, band interpolation and Boltzmann transport (112 atoms, 36 bands, 261 irreducible k-points): 7 s on 4 vCPUs (AMD EPYC).", "Together these used 55 vCPU-hours."]}}